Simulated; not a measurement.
{"formula": "KNi4(PO4)3", "space_group": "Pnnm", "property": "magnetic ground state among collinear orders", "method": {"name": "r²SCAN+U (U = 2.4 eV on Ni)", "program": "dft", "known_error": "On oxides and halides with a U in our tests, it told rightly whether a magnet has a net moment or is an antiferromagnet in 158 of 184, missed measured ordered moments by 0.3 μB on average, and gave an order to 10 of 11 that really have none. Its competing phases and elements may have used any of our builds. Put on one zero, their energies agreed within 0.13 meV per atom in nine of ten, but about one magnetic run in fifty ended in another state."}, "notes": ["The moments are spins alone, and a site's is that within a sphere whose radius is about 0.4 of its atom's shortest bond.", "A label such as Ni1 counts that element's sites, in the structure's order.", "In our tests on oxides of divalent Mn or Ni, the gap in r²SCAN with a U was mostly too narrow, by up to 1.8 eV."], "caution": "Some of these results are doubtful; see the notes after them.", "structure": {"cell": {"a": 9.496, "b": 16.249, "c": 6.147}, "sites": [["K", "4g", 0.2009, 0.0331, 0], ["Ni", "4g", 0.0342, 0.5923, 0], ["Ni", "4g", 0.4892, 0.6426, 0], ["Ni", "8h", 0.2485, 0.796, 0.2495], ["P", "4g", 0.0468, 0.2206, 0], ["P", "4g", 0.2946, 0.4636, 0], ["P", "4g", 0.4598, 0.1625, 0], ["O", "4g", 0.1091, 0.3109, 0], ["O", "4g", 0.1147, 0.7741, 0], ["O", "4g", 0.1348, 0.4797, 0], ["O", "4g", 0.3657, 0.546, 0], ["O", "4g", 0.3781, 0.8259, 0], ["O", "4g", 0.3877, 0.2521, 0], ["O", "8h", 0.0886, 0.6172, 0.2988], ["O", "8h", 0.1069, 0.1829, 0.2088], ["O", "8h", 0.159, 0.9097, 0.3015]], "relaxed_in": "r²SCAN+U (U = 2.4 eV on Ni)", "starting_structure": "a calculated one from the Materials Project"}, "values": {"magnetic_order": "ferrimagnetic", "kind_of_order_is_decided_in_this_method": true, "net_moment_μB_per_formula_unit": 4.0, "magnetisation_T": 0.2, "site_moments_μB": {"Ni1": -1.7, "Ni2": 1.71, "Ni3": 1.71, "O1": 0.04, "O2": 0.05, "O3": -0.05, "O5": 0.06, "O6": 0.08, "O8": 0.05, "O9": 0.07}, "list_of_orders": [{"order": "the ground state's order (spins opposed in none of the Ni1–Ni1 pairs at 3.07 Å, none of the Ni2–Ni3 pairs at 3.07 Å, all of the Ni1–Ni3 pairs at 3.61 Å and none of the Ni2–Ni3 pairs at 3.71 Å)", "energy_meV_per_magnetic_atom": -3.0}, {"order": "spins opposed in all of the Ni1–Ni1 pairs at 3.07 Å, none of the Ni2–Ni3 pairs at 3.07 Å, all of the Ni1–Ni3 pairs at 3.61 Å and none of the Ni2–Ni3 pairs at 3.71 Å", "energy_meV_per_magnetic_atom": -2.0}, {"order": "spins opposed in half of the Ni1–Ni1 pairs at 3.07 Å, none of the Ni2–Ni3 pairs at 3.07 Å, all of the Ni1–Ni3 pairs at 3.61 Å and half of the Ni2–Ni3 pairs at 3.71 Å", "energy_meV_per_magnetic_atom": -1.8}, {"order": "parallel spins", "energy_meV_per_magnetic_atom": 0}]}, "ground_state": {"method": "r²SCAN+U", "program": "dft", "energy_above_hull_meV_per_atom": 6}, "notes_on_the_results": {"notes": ["By their coarse meshes of k-points, the list's energies can be several meV off.", "Spins are parallel out to 3.07 Å, and opposed in all of the Ni1–Ni3 pairs at 3.61 Å and in none of the Ni2–Ni3 pairs at 3.71 Å.", "This is the lowest state found from 82 collinear starts. The list's distances and energies, per Ni, are from rougher runs with fewer k-points, on the structure relaxed from parallel spins. With the full k-points, and relaxed only where that promised a gain, this state lies 3.0 meV per Ni below parallel spins. Relaxing this order promised next to no gain, so its structure is the one to which the parallel start relaxed. The list leaves out further states, from −1.7 up."]}}